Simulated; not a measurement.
{"formula": "CsLiHgS2", "space_group": "Cmme", "property": "electric field gradients and quadrupole couplings", "method": {"name": "r²SCAN+rVV10", "program": "dft", "known_error": "These runs use's own PAW data, which differ from the ground state's."}, "notes": ["The gradients are for atoms at rest. Vzz is the tensor's principal value of largest size. A coupling is the size of eQVzz/h, for the isotope's tabulated quadrupole moment Q (Stone, IAEA, INDC(NDS)-0833, 2021).", "Spin–orbit coupling is left out, which can move the gradients at and beside Hg. In our tests it moved some heavy elements' by next to nothing, and Bi's in Bi₂Se₃ by over half.", "We haven't compared a gradient at Hg with measurement, so the known error doesn't cover it.", "The remaining notes are on the crystal's structure and ground state.", "The gap in r²SCAN+rVV10 is typically 20 to 30% too narrow, by our tests.", "With spin–orbit coupling a gap in r²SCAN+rVV10 is usually too narrow, so it needn't be nearer the real one than the gap without."], "caution": "The crystal's structure or ground state is in some doubt; see the notes after the results.", "structure": {"cell": {"a": 6.146, "b": 14.265, "c": 6.137}, "sites": [["Cs", "4g", 0, 0.25, 0.26], ["Li", "4a", 0.25, 0, 0], ["Hg", "4d", 0, 0, 0.5], ["S", "8m", 0, 0.1057, 0.7886]], "relaxed_in": "r²SCAN+rVV10", "starting_structure": "a guess, made by putting other elements into another crystal's structure, and relaxing or resizing it with learned potentials"}, "values": {"sites": {"Cs": {"Vzz_1e21_V_per_m2": 2.23, "asymmetry": 0.66, "isotope": "133Cs", "quadrupole_coupling_size_MHz": 0.185, "highest_NQR_line_MHz": 0.038}, "Li": {"Vzz_1e21_V_per_m2": 0.059, "asymmetry": 0.08, "isotope": "7Li", "quadrupole_coupling_size_MHz": 0.057, "highest_NQR_line_MHz": 0.028}, "Hg": {"Vzz_1e21_V_per_m2": -75.7, "asymmetry": 0.17, "Vzz_axis": "towards a neighbouring S", "isotope": "201Hg", "quadrupole_coupling_size_MHz": 708, "highest_NQR_line_MHz": 356}, "S": {"Vzz_1e21_V_per_m2": 15.3, "asymmetry": 0.02, "isotope": "33S", "quadrupole_coupling_size_MHz": 25.7, "highest_NQR_line_MHz": 12.8}}}, "ground_state": {"method": "r²SCAN+rVV10", "program": "dft", "energy_above_hull_meV_per_atom": 0, "magnetic_order": "none"}, "notes_on_the_results": {"notes": ["The remaining notes are on the crystal's structure and ground state.", "Learned potentials relaxed some other structures of this formula and put them higher, and DFT didn't calculate them, so one may still be lower."]}, "run_times": {"this_property": ["r²SCAN+rVV10 single point with electric field gradients (10 atoms, 144 k-points): 18 s on 4 vCPUs (Intel Xeon)."]}}